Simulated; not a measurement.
{"formula": "La2Pd6AsP", "space_group": "Pmmn", "property": "optical response and colour of a metal", "method": {"name": "r²SCAN", "program": "dft", "known_error": "In our tests on 21 metals, its reflectance near 633 nm missed the measured one by 4 percentage points in the median, but by 19 to 28 in copper, TiN and AuAl₂, and in an earlier test by 38 in VN."}, "notes": ["The spectrum is that of independent particles, without local fields or spin–orbit coupling. The free electrons' damping isn't calculated, but taken as 0.1 eV. The transitions between bands are smeared by 0.1 eV, and their lifetimes, which would smooth peaks and dips, are left out.", "A reflectance is a flat surface's at normal incidence, and the colour is that of its mirror reflection in daylight. They and ε are means over polarisations. The film is free-standing and has that mean ε, and the sunlight is AM1.5G. The sphere is far smaller than the wavelength, and a value for a range is a mean over photon energy.", "r²SCAN misplaces the f levels of La, so the transitions from or to them are unreliable.", "The lowest plasmon is taken as the first energy at which ε₁ rises through zero with an ε₂ under 2, or under 5 if that zero is sharp. The strongest peak of energy loss can lie far higher. Over 8 eV ε₁ often grazes zero, so the plasmon can be many eV wide, and another zero could have counted. Its energy hasn't been tested against measurement."], "values": {"unscreened_plasma_energy_of_free_electrons_eV": 3.17, "least_unscreened_plasma_energy_over_polarisations_eV": 3.08, "polarisation_of_plasmon_and_onset": "none, as they are those of the mean ε", "lowest_plasmon_eV": 11.17, "interband_onset_eV": null, "reflectance_percent": {"450 nm": 42, "550 nm": 49, "633 nm": 49, "650 nm": 49}, "permittivity_at_633_nm": {"ε1": -0.32, "ε2": 15}, "interband_ε2": {"0.5 eV": 40, "0.75 eV": 27, "1 eV": 27, "1.25 eV": 27, "1.5 eV": 21, "2 eV": 15, "3 eV": 10, "5 eV": 7.1}, "plasmonic_quality_−ε1/ε2_at_633_nm": 0.02, "colour_CIELAB": {"L*": 75, "a*": -1, "b*": 6, "C*": 6}, "sunlight_absorbed_by_an_opaque_piece_percent": 47, "daylight_through_a_10_nm_film_percent": 32, "width_of_hyperbolic_range_eV": 0.0, "absorption_of_a_small_sphere_in_water_um2_per_um3": {"400 to 700 nm": 19, "700 to 1350 nm": 6.7}, "mean_interband_ε2_from_800_to_2500_nm": 27}, "structure": {"origin_choice": 2, "cell": {"a": 5.51, "b": 8.813, "c": 8.122}, "sites": [["La", "4e", 0.25, 0.5063, 0.2335], ["Pd", "4e", 0.25, 0.5004, 0.6214], ["Pd", "4f", 0.001, 0.25, 0.498], ["Pd", "4f", 0.5035, 0.25, 0.0228], ["As", "2a", 0.25, 0.25, 0.7721], ["P", "2b", 0.25, 0.75, 0.7425]], "relaxed_in": "r²SCAN", "starting_structure": "a calculated one from the Alexandria database"}, "ground_state": {"method": "r²SCAN", "program": "dft", "energy_above_hull_meV_per_atom": 77, "magnetic_order": "none"}, "notes_on_the_results": {"notes": ["The free electrons' plasma energy is 3.17 eV (3.1 along a, 3.2 along b and 3.2 along c). The mean ε₁ first rises through zero at 0.90 eV, but with an ε₂ of 28 that is too damped to count as a plasmon. The lowest zero that is sharp, or has little loss, is the plasmon at 11.17 eV.", "The mean ε₂ of the transitions between bands is already over 1 at 0.3 eV, the lowest energy that is looked at, so no onset is given. A clear window, in which it stays under 1 just above the plasmon, is looked for only where the plasmon lies under 5 eV.", "At 633 nm, by axis, ε is 5.4 + 15i along a, 0.93 + 11i along b and −7.3 + 20i along c. Depending on the polarisation, it reflects 44% along a, 41% along b and 62% along c, a contrast of 20 points by the unrounded values.", "The absorption of a small sphere of it in water has no strong, clear peak between 0.5 and 5 eV, but rises to 61 μm² per μm³ by 5 eV. The sphere's plasmon needs ε₁ near −3.5 and a small ε₂.", "From 0.65 eV to 3.06 eV, ε₁ is negative for one polarisation and positive for another, and that is the widest of several such stretches. But to count as hyperbolic it has to be larger in size than ε₂ in both, and no such range is 0.05 eV wide. Within that stretch it comes nearest at 1.96 eV, where ε is 5.4 + 15i along a, 0.94 + 11i along b and −7.3 + 20i along c."]}, "run_times": {"this_property": ["r²SCAN single point with independent-particle optics (20 atoms, 160 k-points, 80-point k-mesh for the optics, 373 bands, k·p interpolation between the k-points): 3.0 min on 16 vCPUs (Intel Xeon)."]}}